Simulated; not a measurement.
{"series": "Guests making the same hops into vacancies of amorphous W₆₄B₂₀N₁₆, in which only the guest changes", "guest": "Ir", "host": "amorphous W₆₄B₂₀N₁₆", "what": "One Ir atom on a site of W, hopping into a vacancy of that site's element beside it. A real glass needn't diffuse by vacancies, which can close up, above all when it's warm.", "method": "Plane-wave PAW DFT in our DFT code, in neutral cells at the host's own lattice, with a Gaussian smearing of 0.1 eV and no vibrational terms. r²SCAN relaxed the atoms to about 0.025 eV/Å, and ran climbing-image elastic bands to 0.06, at the one k-point (¼, ¼, ¼) and without the program's default test that a top has only one unstable direction. Its energies are single points with a search for lower electronic states, on a shifted 2×2×2 mesh, with a smooth cutoff centred on 570 eV, and are extrapolated to no smearing. PBEsol and RPBE have the same structures, scaled to the host's volume in that functional, with no relaxation or search of their own, so a very low barrier can come out negative. They start from r²SCAN's state, or for a foreign guest from V to Ni afresh, with a moment on it.", "search": "The learned potential PET-MAD-S 1.6 tried 24 random vacancies, each with up to three of its nearest like atoms. 24 stayed open at both ends of a hop with a barrier, and each took its easiest such hop. r²SCAN ran 12 of them for the host's own atom, and these are among those that it confirmed. So they aren't a fair sample of all its sites, and probably favour that atom over a guest. A guest starts from that atom's band. The potential also relaxed three bowed paths for it, and r²SCAN ran the lowest that went another way, if that was about as low. Other neighbours' hops, and the vacancy's way back round the guest, weren't tried.", "definitions": "The substitution energy is that of exchanging a host atom for the guest, with both elements as reservoirs. It and the binding count from any lower state to which the host relaxed once its atom was put back (host_settled_by_eV). A vacancy's formation energy is against its own element too. The binding is positive where the guest makes the vacancy cheaper to form. The barrier is the path's top over its start. The activation over the host's own atom is the guest's barrier, less that atom's on the same hop and less the binding. An element's reference is its crystal, relaxed in each functional: face-centred cubic Ir; body-centred cubic W. A rate is (kT/h) exp(−barrier/kT), with that prefactor assumed, for a guest that is already at the start. It ignores the hop back, and so is no rate of diffusion. Neighbours lie within 0.45 Å of the sum of the two covalent radii. Charges and volumes are Bader's, and are null where the program warned of unstable basins at or beside the guest, and for Be, whose charges proved erratic. Moments are Hirshfeld's, and in a host that is otherwise no magnet a small one on the cell alone may be an artefact. atoms_near lists those within 3.6 Å of the guest, by their x, y and z from it in Å. band is at the one k-point, and gives each image's distance of the guest from its start in Å, and its energy in eV. Of the other bands, an unfinished one was usually stopped as too high, so its top is no saddle, and one to no well ends under 0.05 eV below its top. band's_warnings are the program's own codes. estimated_change_at_a_relaxed_volume_eV comes from the pressures and the bulk modulus, and isn't included in any value.", "lab_check": "This sort of host hasn't been checked. In metallic glasses, changes between guests in the main method's mean activation over the host's own atom missed those in measured activation energies of diffusion by 105% of their size.", "known_errors": "Sites differ, and one guest's barriers in one host scatter by a median 60% of their mean. A missed path leaves a barrier too high. Twice as many bowed paths from another seed moved 48 barriers by a mean of 0.000 eV (0.0% of their mean size). Going from the one k-point to the mesh moved 1309 barriers of voids and vacancies by a mean of 0.05 eV (5% of their mean size), and a 3×3×3 mesh then moved 16 voids' barriers by a mean of 0.02 eV (1% of their mean size). VASP's r²SCAN, on the same structures, differed from 23 barriers by a mean of 0.005 eV (0.5% of their mean size). The test of a top's order left 13 voids' barriers unchanged, 12 of them in metallic glasses. Three more, in trial cells of nitrides, gave no comparison, as the repeat found a lower start. No larger cell was tried.", "the_host": {"cells": "3 periodic cells with no surface, chosen from four or five for a low energy and no strong Bragg peak, though so small a cell can be partly ordered or demixed. Learned potentials quenched them from the melt (NEP89, under 1 GPa, at about 10 and 200 K/ps; PET-MAD-S 1.6 at about 400 K/ps), with springs to keep hot anions from pairing. The learned PET-MAD-S 1.6 annealed each briefly and kept whichever of 630 or more local disturbances, swaps of unlike atoms among them, lowered it, and r²SCAN relaxed it to about zero stress. Such a glass can still settle further, and a deposited film can be more porous, less pure or crystalline.", "atoms_in_a_cell": {"B": 22, "N": 18, "W": 70}, "in_r²SCAN_without_spin": {"density_g_cm3": 16.06, "one_cell's_rough_bulk_modulus_GPa": 290, "states_at_the_Fermi_level_per_eV_and_atom": 0.43, "mean_Bader_charges_e": {"B": -0.95, "N": -1.54, "W": 0.7}}}, "over_the_hops": {"on_W_sites": {"substitution_energy_eV": {"count": 4, "mean": {"r²SCAN": -0.12, "PBEsol": -0.04, "RPBE": -0.09}, "r²SCAN's_range": [-0.91, 0.33], "r²SCAN's_standard_error": 0.28, "methods'_agreement_beyond_0.05_eV": {"on_each_member's_sign": {"agree": 4, "disagree": 0}, "on_each_pair's_order": {"agree": 6, "disagree": 0}}}, "binding_to_the_vacancy_eV": {"count": 4, "mean": {"r²SCAN": 0.12, "PBEsol": 0.06, "RPBE": 0.14}, "r²SCAN's_range": [-0.16, 0.44], "r²SCAN's_standard_error": 0.14, "methods'_agreement_beyond_0.05_eV": {"on_each_member's_sign": {"agree": 3, "disagree": 0, "too_close_to_tell": 1}, "on_each_pair's_order": {"agree": 6, "disagree": 0}}}, "barrier_eV": {"count": 4, "mean": {"r²SCAN": 0.84, "PBEsol": 0.69, "RPBE": 0.72}, "r²SCAN's_range": [0.46, 1.28], "r²SCAN's_standard_error": 0.19, "methods'_agreement_beyond_0.05_eV": {"on_each_member's_sign": {"agree": 4, "disagree": 0}, "on_each_pair's_order": {"agree": 6, "disagree": 0}}}, "activation_over_the_host's_own_atom_eV": {"count": 4, "mean": {"r²SCAN": -0.17, "PBEsol": -0.11, "RPBE": -0.17}, "r²SCAN's_range": [-0.75, 0.63], "r²SCAN's_standard_error": 0.32, "methods'_agreement_beyond_0.05_eV": {"on_each_member's_sign": {"agree": 3, "disagree": 0, "too_close_to_tell": 1}, "on_each_pair's_order": {"agree": 6, "disagree": 0}}}}}, "hops": [{"hop": 1, "cell": 2, "between_sites_of": "W", "barrier_eV": {"r²SCAN": 1.28, "PBEsol": 1.06, "RPBE": 1.1}, "end_over_start_eV": {"r²SCAN": -0.05, "PBEsol": -0.12, "RPBE": -0.07}, "substitution_energy_eV": {"r²SCAN": -0.16, "PBEsol": -0.05, "RPBE": -0.12}, "binding_to_the_vacancy_eV": {"r²SCAN": 0.24, "PBEsol": 0.21, "RPBE": 0.27}, "activation_over_the_host's_own_atom_eV": {"r²SCAN": 0.03, "PBEsol": 0.14, "RPBE": 0.06}, "barrier_of_the_host's_own_atom_eV": {"r²SCAN": 1.01, "PBEsol": 0.71, "RPBE": 0.78}, "vacancy's_formation_energy_with_no_guest_eV": {"r²SCAN": 1.49, "PBEsol": 1.82, "RPBE": 1.51}, "log10_of_the_hop's_rate_per_s": {"100 °C": {"r²SCAN": -4.3, "PBEsol": -1.4, "RPBE": -2.0, "spread": 2.9}, "400 °C": {"r²SCAN": 3.6, "PBEsol": 5.2, "RPBE": 4.9, "spread": 1.6}}, "in_r²SCAN": {"with_no_vacancy": {"distance_from_the_site_Å": 0.1, "neighbours": {"B": {"count": 2, "shortest_Å": 2.14, "mean_Å": 2.22}, "N": {"count": 1, "shortest_Å": 2.07, "mean_Å": 2.07}, "W": {"count": 9, "shortest_Å": 2.61, "mean_Å": 2.9}}, "charge_e": -0.57, "volume_Å³": 16.7, "moment_μB": 0.0}, "at_the_start": {"neighbours": {"B": {"count": 2, "shortest_Å": 2.13, "mean_Å": 2.17}, "N": {"count": 1, "shortest_Å": 2.09, "mean_Å": 2.09}, "W": {"count": 9, "shortest_Å": 2.71, "mean_Å": 2.97}}, "charge_e": -0.51, "volume_Å³": 18.0, "moment_μB": 0.0, "atoms_near": "N -0.30 -0.76 -1.93; B -1.04 0.10 1.86; B 0.60 2.09 -0.37; W -1.92 1.89 0.25; W -0.54 -2.30 1.39; W -0.19 1.41 -2.37; W 0.17 2.13 1.77; W 1.85 -0.46 -2.07; W -2.01 -1.86 -0.86; N 1.14 -2.84 0.30; N 2.99 -1.08 -0.46; W 0.87 -0.15 3.09; W 2.46 -1.79 1.48; B -3.21 0.18 -1.06; W -3.21 -0.51 1.16"}, "at_the_top": {"neighbours": {"B": {"count": 2, "shortest_Å": 2.09, "mean_Å": 2.3}, "N": {"count": 1, "shortest_Å": 2.19, "mean_Å": 2.19}, "W": {"count": 10, "shortest_Å": 2.62, "mean_Å": 3.1}}, "charge_e": -0.35, "volume_Å³": 18.2, "moment_μB": 0.0, "atoms_near": "B -0.84 1.78 -0.72; N 1.53 -1.40 -0.71; B -2.11 -0.31 1.30; W -1.12 1.84 1.49; W 0.57 -0.96 -2.48; B 1.99 1.48 -1.26; B 1.92 -0.42 2.12; W -0.35 -0.56 2.82; W 1.26 -2.31 1.25; W -1.39 0.84 -2.60; N -1.71 -1.33 -2.39; W 0.98 3.10 0.01; W -1.69 -2.65 1.00; N -0.04 -3.32 -0.04; W 1.25 1.84 2.48; W -3.11 1.43 -0.12; W 3.18 -0.32 -1.32; B -0.37 2.81 -2.00"}, "moving_most_across_the_top": "the guest", "at_the_end": {"neighbours": {"B": {"count": 3, "shortest_Å": 2.23, "mean_Å": 2.26}, "N": {"count": 1, "shortest_Å": 2.14, "mean_Å": 2.14}, "W": {"count": 8, "shortest_Å": 2.7, "mean_Å": 2.83}}, "charge_e": -0.56, "volume_Å³": 17.2, "moment_μB": 0.0}, "jump_Å": 2.42, "neighbours_left_behind": 7, "other_atoms_that_moved_over_1_Å": [], "band": [[0.0, 0.0], [0.1, 0.2], [0.7, 0.65], [1.4, 1.16], [1.9, 0.33], [2.2, -0.08], [2.4, -0.21]], "moved_with_spin": false, "rise_in_the_cell's_pressure_from_start_to_top_GPa": -0.65, "estimated_change_at_a_relaxed_volume_eV": {"barrier": -0.03}}}, {"hop": 2, "cell": 2, "between_sites_of": "W", "barrier_eV": {"r²SCAN": 0.57, "PBEsol": 0.41, "RPBE": 0.5}, "end_over_start_eV": {"r²SCAN": -0.69, "PBEsol": -0.78, "RPBE": -0.67}, "substitution_energy_eV": {"r²SCAN": 0.33, "PBEsol": 0.4, "RPBE": 0.33}, "binding_to_the_vacancy_eV": {"r²SCAN": -0.03, "PBEsol": -0.13, "RPBE": -0.03}, "activation_over_the_host's_own_atom_eV": {"r²SCAN": -0.58, "PBEsol": -0.48, "RPBE": -0.52}, "barrier_of_the_host's_own_atom_eV": {"r²SCAN": 1.18, "PBEsol": 1.02, "RPBE": 1.04}, "vacancy's_formation_energy_with_no_guest_eV": {"r²SCAN": 1.67, "PBEsol": 1.92, "RPBE": 1.61}, "log10_of_the_hop's_rate_per_s": {"100 °C": {"r²SCAN": 5.2, "PBEsol": 7.4, "RPBE": 6.2, "spread": 2.2}, "400 °C": {"r²SCAN": 8.9, "PBEsol": 10.1, "RPBE": 9.4, "spread": 1.2}}, "in_r²SCAN": {"with_no_vacancy": {"distance_from_the_site_Å": 0.2, "neighbours": {"B": {"count": 3, "shortest_Å": 2.28, "mean_Å": 2.49}, "N": {"count": 1, "shortest_Å": 2.19, "mean_Å": 2.19}, "W": {"count": 10, "shortest_Å": 2.57, "mean_Å": 2.86}}, "charge_e": -0.67, "volume_Å³": 16.4, "moment_μB": 0.0}, "at_the_start": {"neighbours": {"B": {"count": 2, "shortest_Å": 2.22, "mean_Å": 2.32}, "N": {"count": 1, "shortest_Å": 2.13, "mean_Å": 2.13}, "W": {"count": 9, "shortest_Å": 2.56, "mean_Å": 2.88}}, "charge_e": -0.59, "volume_Å³": 17.6, "moment_μB": 0.0, "atoms_near": "N 1.81 -0.73 -0.85; B -2.12 -0.51 0.45; B -0.40 2.32 0.53; W 0.71 1.99 -1.44; W -1.19 0.83 2.20; W -1.62 0.14 -2.10; W 0.62 -1.82 -1.97; B 0.18 -2.83 0.51; W -1.61 -2.35 -0.71; W -1.22 -1.89 2.04; W -2.53 1.72 -0.14; W 1.48 2.07 1.77; W 3.11 0.31 0.28; B 0.74 0.63 3.16"}, "at_the_top": {"neighbours": {"B": {"count": 2, "shortest_Å": 2.3, "mean_Å": 2.32}, "N": {"count": 1, "shortest_Å": 2.09, "mean_Å": 2.09}, "W": {"count": 8, "shortest_Å": 2.64, "mean_Å": 2.96}}, "charge_e": -0.44, "volume_Å³": 19.0, "moment_μB": 0.0, "atoms_near": "N 1.04 -0.08 -1.81; B -0.59 -2.19 -0.42; B -0.02 1.01 2.10; W 2.42 0.85 -0.61; W -2.12 -1.27 1.11; W -2.01 1.38 1.19; W 0.64 2.66 0.84; W 1.78 -1.98 -1.14; B -3.00 0.08 -0.50; W -0.20 -1.20 -2.84; B -1.26 2.98 -0.37; W -0.20 2.44 -2.23; W -2.44 -1.79 -1.64; W 2.83 -1.62 1.40; N 2.43 -0.19 2.64"}, "moving_most_across_the_top": "the guest", "at_the_end": {"neighbours": {"B": {"count": 1, "shortest_Å": 2.11, "mean_Å": 2.11}, "N": {"count": 1, "shortest_Å": 2.37, "mean_Å": 2.37}, "W": {"count": 10, "shortest_Å": 2.6, "mean_Å": 2.99}}, "charge_e": -0.67, "volume_Å³": 19.8, "moment_μB": 0.0}, "jump_Å": 2.74, "neighbours_left_behind": 8, "other_atoms_that_moved_over_1_Å": [], "band": [[0.0, 0.0], [0.5, 0.1], [0.9, 0.46], [1.4, 0.58], [1.8, 0.26], [2.2, -0.5], [2.5, -0.78], [2.7, -0.81]], "moved_with_spin": false, "rise_in_the_cell's_pressure_from_start_to_top_GPa": -0.91, "estimated_change_at_a_relaxed_volume_eV": {"barrier": -0.04}}}, {"hop": 3, "cell": 3, "between_sites_of": "W", "barrier_eV": {"r²SCAN": 0.46, "PBEsol": 0.32, "RPBE": 0.33}, "end_over_start_eV": {"r²SCAN": -0.89, "PBEsol": -0.94, "RPBE": -0.96}, "substitution_energy_eV": {"r²SCAN": 0.26, "PBEsol": 0.34, "RPBE": 0.26}, "binding_to_the_vacancy_eV": {"r²SCAN": 0.44, "PBEsol": 0.36, "RPBE": 0.44}, "activation_over_the_host's_own_atom_eV": {"r²SCAN": -0.75, "PBEsol": -0.78, "RPBE": -0.76}, "barrier_of_the_host's_own_atom_eV": {"r²SCAN": 0.77, "PBEsol": 0.74, "RPBE": 0.65}, "vacancy's_formation_energy_with_no_guest_eV": {"r²SCAN": 1.85, "PBEsol": 2.05, "RPBE": 1.83}, "log10_of_the_hop's_rate_per_s": {"100 °C": {"r²SCAN": 6.7, "PBEsol": 8.6, "RPBE": 8.5, "spread": 1.9}, "400 °C": {"r²SCAN": 9.7, "PBEsol": 10.7, "RPBE": 10.7, "spread": 1.0}}, "in_r²SCAN": {"with_no_vacancy": {"distance_from_the_site_Å": 0.3, "neighbours": {"N": {"count": 2, "shortest_Å": 2.2, "mean_Å": 2.25}, "W": {"count": 11, "shortest_Å": 2.55, "mean_Å": 2.92}}, "charge_e": -0.67, "volume_Å³": 17.8, "moment_μB": 0.0}, "at_the_start": {"neighbours": {"N": {"count": 1, "shortest_Å": 2.19, "mean_Å": 2.19}, "W": {"count": 10, "shortest_Å": 2.59, "mean_Å": 2.93}}, "charge_e": -0.74, "volume_Å³": 19.8, "moment_μB": 0.0, "atoms_near": "N -0.56 1.79 -1.12; W -0.15 -2.57 -0.30; W -0.15 -1.53 2.27; W 0.75 2.60 0.67; N 1.75 0.84 -2.01; W 2.21 -1.68 0.48; W -0.34 1.06 2.61; W -1.93 2.10 0.34; W 2.82 0.90 -0.21; W -1.99 0.70 -2.23; B 1.51 -2.13 -1.77; W 0.72 -0.59 -3.12; W -2.59 -1.85 -1.18; N 3.11 -0.15 1.65"}, "at_the_top": {"neighbours": {"N": {"count": 1, "shortest_Å": 2.18, "mean_Å": 2.18}, "W": {"count": 8, "shortest_Å": 2.55, "mean_Å": 2.83}}, "charge_e": -0.77, "volume_Å³": 20.3, "moment_μB": 0.0, "atoms_near": "N 0.36 1.80 -1.18; W 0.80 -2.38 -0.46; W -1.09 2.43 0.15; W 0.83 -1.39 2.18; W -1.01 0.84 -2.49; W -1.72 -1.80 -1.32; W 0.56 1.22 2.49; W -3.02 0.56 -0.36; W 1.59 2.65 0.45; B -3.05 -1.58 0.52; W -2.14 1.45 2.36; N 2.70 0.91 -2.10; W 3.17 -1.59 0.35"}, "moving_most_across_the_top": "the guest", "at_the_end": {"neighbours": {"B": {"count": 1, "shortest_Å": 2.39, "mean_Å": 2.39}, "W": {"count": 10, "shortest_Å": 2.62, "mean_Å": 2.8}}, "charge_e": -1.14, "volume_Å³": 19.4, "moment_μB": 0.0}, "jump_Å": 2.09, "neighbours_left_behind": 5, "other_atoms_that_moved_over_1_Å": [], "band": [[0.0, 0.0], [0.3, 0.17], [0.6, 0.37], [1.0, 0.49], [1.3, 0.38], [1.6, -0.24], [1.9, -0.73], [2.1, -0.91]], "moved_with_spin": false, "rise_in_the_cell's_pressure_from_start_to_top_GPa": -0.07, "estimated_change_at_a_relaxed_volume_eV": {"barrier": 0.0}}}, {"hop": 4, "cell": 3, "between_sites_of": "W", "barrier_eV": {"r²SCAN": 1.05, "PBEsol": 0.99, "RPBE": 0.95}, "end_over_start_eV": {"r²SCAN": -0.56, "PBEsol": -0.54, "RPBE": -0.44}, "substitution_energy_eV": {"r²SCAN": -0.91, "PBEsol": -0.86, "RPBE": -0.82}, "binding_to_the_vacancy_eV": {"r²SCAN": -0.16, "PBEsol": -0.18, "RPBE": -0.12}, "activation_over_the_host's_own_atom_eV": {"r²SCAN": 0.63, "PBEsol": 0.68, "RPBE": 0.52}, "barrier_of_the_host's_own_atom_eV": {"r²SCAN": 0.58, "PBEsol": 0.49, "RPBE": 0.55}, "vacancy's_formation_energy_with_no_guest_eV": {"r²SCAN": 2.36, "PBEsol": 2.52, "RPBE": 2.25}, "log10_of_the_hop's_rate_per_s": {"100 °C": {"r²SCAN": -1.3, "PBEsol": -0.4, "RPBE": 0.1, "spread": 1.4}, "400 °C": {"r²SCAN": 5.3, "PBEsol": 5.8, "RPBE": 6.1, "spread": 0.8}}, "in_r²SCAN": {"with_no_vacancy": {"distance_from_the_site_Å": 0.1, "neighbours": {"B": {"count": 4, "shortest_Å": 2.11, "mean_Å": 2.17}, "W": {"count": 9, "shortest_Å": 2.68, "mean_Å": 2.92}}, "charge_e": -0.97, "volume_Å³": 16.8, "moment_μB": 0.0}, "at_the_start": {"neighbours": {"B": {"count": 4, "shortest_Å": 2.13, "mean_Å": 2.15}, "W": {"count": 8, "shortest_Å": 2.65, "mean_Å": 2.93}}, "charge_e": -0.99, "volume_Å³": 17.9, "moment_μB": 0.0, "atoms_near": "B -0.02 -2.07 0.49; B -1.85 0.16 -1.04; B 1.87 0.28 1.03; B -0.16 1.00 1.96; W 0.35 -0.66 -2.55; W -1.86 -0.97 1.69; W 2.23 -1.64 -0.33; W 2.02 1.52 -1.20; W -1.72 -2.26 -0.88; W -1.00 2.82 0.61; W 0.86 -1.42 2.57; W 1.75 2.65 1.25; B 0.74 3.40 -0.56; B 1.02 -3.23 1.10; B 2.96 -0.82 1.87"}, "at_the_top": {"neighbours": {"B": {"count": 3, "shortest_Å": 2.11, "mean_Å": 2.28}, "W": {"count": 7, "shortest_Å": 2.61, "mean_Å": 2.84}}, "charge_e": -0.75, "volume_Å³": 18.7, "moment_μB": 0.0, "atoms_near": "B -1.52 -1.40 -0.47; B 0.93 2.00 0.13; B 0.44 -0.37 2.44; W 2.55 0.08 -0.53; W -1.08 2.00 1.32; W -1.16 -1.83 1.69; W 0.57 -2.11 -1.69; B 2.12 -1.09 1.64; W -2.91 0.53 -0.40; W 2.04 1.33 1.85; W -0.59 2.81 -1.16; N -2.66 0.79 1.61; B 0.30 -3.37 0.95"}, "moving_most_across_the_top": "the guest", "at_the_end": {"neighbours": {"B": {"count": 2, "shortest_Å": 2.1, "mean_Å": 2.17}, "W": {"count": 9, "shortest_Å": 2.64, "mean_Å": 2.84}}, "charge_e": -1.05, "volume_Å³": 18.8, "moment_μB": 0.0}, "jump_Å": 2.45, "neighbours_left_behind": 8, "other_atoms_that_moved_over_1_Å": [], "band": [[0.0, 0.0], [0.2, 0.36], [0.6, 0.66], [1.0, 0.6], [1.2, 0.78], [1.6, 0.99], [2.2, 0.07], [2.4, -0.45], [2.5, -0.57]], "moved_with_spin": false, "rise_in_the_cell's_pressure_from_start_to_top_GPa": -0.1, "estimated_change_at_a_relaxed_volume_eV": {"barrier": -0.01}}}], "run_times": ["r²SCAN relaxations and elastic bands in our DFT code, for a hop into a vacancy, 4 runs (109 atoms): 33 to 39 s each on one H200.", "searches for lower electronic states, and single points in r²SCAN, PBEsol and RPBE, in our DFT code, 11 runs (109 to 110 atoms): 907 to 3,305 s each on 16 vCPUs (AMD EPYC).", "a search for paths on the learned potential PET-MAD-S 1.6, 4 runs (109 atoms): 518 to 834 s each on 4 vCPUs (AMD EPYC).", "r²SCAN relaxations and elastic bands in our DFT code, for a hop into a vacancy, 4 runs (109 atoms): 532 to 778 s each on 16 vCPUs (AMD EPYC, Intel Xeon).", "searches for lower electronic states, and single points in r²SCAN, PBEsol and RPBE, in our DFT code, 4 runs (109 atoms): 85 to 105 s each on one H200.", "r²SCAN relaxations in our DFT code, of a guest on the host's site, 4 runs (110 atoms): 138 to 191 s each on 8 vCPUs (AMD EPYC, Intel Xeon).", "r²SCAN relaxation of an element's crystal in our DFT code, 2 runs (1 atoms): 9 to 20 s each on 8 vCPUs (AMD EPYC).", "PBEsol relaxation of an element's crystal in our DFT code, 2 runs (1 atoms): 7 to 20 s each on 8 vCPUs (AMD EPYC).", "RPBE relaxation of an element's crystal in our DFT code, 2 runs (1 atoms): 7 to 13 s each on 8 vCPUs (AMD EPYC)."]}